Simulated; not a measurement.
{"formula": "KTm2Cu3Se5", "space_group": "Cmcm", "property": "pair of antisites", "of": {"defect": "Cu and Tm on each other's sites", "ends_as": "another defect, in which an exchanged atom lies far from the site that it was given", "charge": 0}, "method": {"name": "r²SCAN supercell, relaxed in a fixed cell", "program": "our DFT code", "known_error": "It wasn't checked against measurement; in our tests larger cells changed it by up to 0.52 eV, and may change it by more where the two atoms aren't neighbours or leave their sites."}, "notes": ["Two nearby atoms of unlike elements, from among Cu, K and Tm, were exchanged in a supercell of 110 atoms that repeats every 12.4 Å, and all atoms were relaxed in the fixed cell.", "Only the neutral defect was calculated, though in a crystal with a gap a charged one may cost less.", "An element's sites are numbered in the order in which the structure lists them.", "The remaining notes are on the crystal's structure and ground state.", "Tm is calculated as trivalent, with its 4f electrons held in the core, so their moment and levels are left out. Its PAW file is pslibrary's, regenerated with an added f projector that was set by agreement with VASP.", "Tm's empty 4f level may really lie below the conduction band, and narrow the gap.", "r²SCAN puts Cu's and Ag's filled d levels too high, so such a compound's gap is typically 0.6 to 1.1 eV too narrow, and can close."], "caution": "Some of these results are doubtful; see the notes after them.", "structure": {"cell": {"a": 4.061, "b": 14.281, "c": 16.764}, "sites": [["K", "4c", 0, 0.0619, 0.25], ["Tm", "8f", 0, 0.1926, 0.5935], ["Cu", "4c", 0, 0.3408, 0.25], ["Cu", "8f", 0, 0.4168, 0.5288], ["Se", "4c", 0, 0.7497, 0.25], ["Se", "8f", 0, 0.166, 0.0711], ["Se", "8f", 0, 0.4397, 0.1193]], "relaxed_in": "r²SCAN", "starting_structure": "a calculated one from the Materials Project"}, "values": {"energy_to_exchange_two_nearby_atoms_eV": 1.67}, "ground_state": {"method": "r²SCAN", "program": "our DFT code", "energy_above_hull_meV_per_atom": 6, "magnetic_order_without_4f_moments": "none"}, "notes_on_the_results": {"notes": ["The cheapest pair that stays exchanged is Cu2–Tm (3.28 Å), whose exchange takes 1.67 eV.", "The exchanged Tm ends 1.9 Å and the exchanged Cu ends 1.4 Å from the site that it was given, so the energy is that of what the swap turns into, and not of a plain pair of antisites. The distances that shorten by 0.4 Å or more, to under 3.6 Å, are 1 Cu–Tm from 4.06 to 2.90 Å, 1 Se–Tm from 4.43 to 2.85 Å, 1 Cu–Tm from 3.38 to 2.96 Å, 1 Cu–Tm from 4.80 to 2.97 Å, 2 Cu–Se from 2.78 to 2.35 Å, 1 Cu–K from 4.48 to 3.23 Å and 7 more, which may include new bonds. In all, 2 Cu and 1 Tm move by 1.4 to 1.9 Å.", "The crystal's gap in r²SCAN is 1.38 eV, and the swap leaves no level deep in it, and no free electrons or holes.", "A learned potential (PET-OMat) gave DFT its first guesses, and found no other low minimum by pushing the atoms around this pair, leaving aside any in which it goes back. Also relaxed: Cu2–Tm (3.38 Å), 0.56 eV higher; Cu1–Tm (3.35 Å), 0.71 eV higher; Cu2–K (4.24 Å), 0.89 eV higher; Cu1–K (5.69 Å) from a pushed guess, 1.70 eV higher. Cu1–K (3.75 Å) and Cu1–K (3.98 Å) don't count, since on relaxing one of the two atoms goes back to its own site. Further pairs were relaxed only with that potential, which puts K–Tm (4.48 Å) and K–Tm (4.83 Å) higher, though it can misrank them."]}, "run_times": {"this_property": ["The learned potential PET-OMat, relaxations of a supercell with an antisite pair, 2 runs (110 atoms): 2.5 min (1 defect position) and 4.3 min (8 defect positions) on 16 vCPUs (AMD EPYC).", "Our DFT code, r²SCAN relaxation in a fixed cell, 9 runs (110 atoms, 4 k-points): from 85 s (5 steps) to 4.9 min (20 steps) on 16 vCPUs (AMD EPYC), summing to 19 min.", "Our DFT code, r²SCAN single point, 16 runs (110 atoms): from 74 s to 3.2 min (both of those: 4 k-points, spin-polarised) on 16 vCPUs, summing to 33 min.", "Our DFT code, r²SCAN single point, 2 runs (22 atoms): 40 s (20 k-points) and 42 s (40 k-points) on 4 vCPUs (Intel Xeon).", "Together these used 16 vCPU-hours.", "Its runs, timed or not, include those on the perfect crystal."]}}